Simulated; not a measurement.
{"formula": "PuOSe", "space_group": "P4/nmm", "property": "lattice thermal conductivity", "of": {"temperature_K": 300}, "method": {"name": "harmonic phonons by finite displacements in r²SCAN", "program": "Our DFT code for the forces and phonopy 4.13 for the interpolation, with our own scripts for the force constants and sums", "known_error": "In our tests of r²SCAN, 11 of 136 crystals with a measured structure had an imaginary mode, and in 7 crystals whose lowest mode was at 20i to 73i cm⁻¹, VASP's lay within 9 cm⁻¹ of it."}, "notes": ["Its magnetic state has less symmetry than its space group, as has any distortion that comes with it, which can split modes, and where it makes two kinds of one named point, the softer is listed.", "The electrons are smeared by 0.15 eV, which weakens any anomaly that comes from the Fermi surface.", "The k-points can move a metal's low modes far: in our tests a denser mesh raised one by half in one metal, and made a large imaginary one real in another.", "The vibrations are calculated without spin–orbit coupling, which can shift them with such heavy atoms.", "We haven't tested the vibrations of any compound of Np, Pu, Am or Cm against measurement.", "The remaining notes are on the crystal's structure and ground state.", "A partly filled 5f shell has several states in r²SCAN, and a calculation can end in one that is up to 0.1 eV per atom above the lowest, with another gap and another ranking of the magnetic orders.", "r²SCAN puts the filled 5f levels of plutonium too high and the empty ones too low, so the real gap may be much wider than r²SCAN's.", "r²SCAN can choose the wrong magnetic order, or give one to a crystal that really has none."], "caution": "Some of these results are doubtful; see the notes after them.", "structure": {"origin_choice": 2, "cell": {"a": 3.895, "c": 6.953}, "sites": [["Pu", "2c", 0.25, 0.25, 0.1828], ["O", "2a", 0.75, 0.25, 0], ["Se", "2c", 0.25, 0.25, 0.6306]], "relaxed_in": "r²SCAN", "starting_structure": "a calculated one from the Alexandria database"}, "values": {"conductivity_W_per_m_K": null}, "ground_state": {"method": "r²SCAN", "program": "our DFT code", "energy_above_hull_meV_per_atom": 0, "magnetic_order": "antiferromagnetic", "kind_of_order_is_decided_in_this_method": false}, "notes_on_the_results": {"notes": ["No conductivity was calculated, since the Boltzmann equation needs every phonon to be real.", "The imaginary modes weren't calculated again with more k-points, although too few can make one where the bands are steep.", "There are imaginary modes at 2 of the 8 wavevectors that were calculated. The lowest calculated mode is 345i cm⁻¹ at Γ. It has 86% of its kinetic energy on O and 11% on Pu, and moves the atoms mostly perpendicular to c. O moves furthest. So in r²SCAN the crystal would distort at 0 K, but that functional can invent such a mode in a magnetic metal. In our test it gave a stable ferromagnet (hcp Co) a mode of about 250i cm⁻¹ in two codes, where PBEsol has a real one at 266 cm⁻¹.", "The remaining notes are on the crystal's structure and ground state.", "The ground state's moments on plutonium are the spins alone, without the orbital moments that spin–orbit coupling brings. The real moments on plutonium, and their order, may be quite different, or they may vanish.", "The magnetic order is undecided, since the lowest states are too close to rank with confidence.", "A distortion to a lower symmetry strains the crystal by up to 0.4% and shifts atoms by up to 0.04 Å, which is averaged out in the structure that is given."]}, "run_times": {"this_property": ["Our DFT code, r²SCAN single point, 56 runs (spin-polarised): from 2.1 min (6 atoms, 960 k-points) to 14 min (12 atoms, 480 k-points) on 16 vCPUs, summing to 6.7 h.", "phonopy, phonon spectrum and thermal properties from given force constants (6 atoms): 2 s on 4 vCPUs (Intel Xeon).", "phonopy, phonon density of states from given force constants (6 atoms): 1 s on 4 vCPUs (Intel Xeon).", "Together these used 108 vCPU-hours."]}}